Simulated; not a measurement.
{"step": "RuF5* + AlCl3* → AlCl3F* + RuF4*", "face": "RuAl(100)", "about": "Part of a network of reactions for the thermal atomic layer deposition of RuAl on itself. The slab was cut from the crystal at rev-vdW-DF2's lattice (a = 2.993 Å), and is 8.8 Å thick, with its lowest 57% of atoms held and Al outermost. In rev-vdW-DF2 it had the lowest surface energy of 8 endings of 5 low-index faces that aren't polar, each in its smallest cell, at chemical potentials midway between those of the film's equilibria with its two neighbouring solids. In rev-vdW-DF2's tests of this slab with Cl, CO and an adatom, a finer k-mesh than the energies' moved an energy of adsorption by up to 0.02 eV (0.9%), a wider cell (where the site was the same) by 0.02 eV (0.9%), and more held layers by 0.02 eV (1.2%), where the percentages are of those energies' mean size.", "method": "Plane-wave PAW DFT in our DFT code. rev-vdW-DF2 made the structures and vibrations, from starts that learned potentials proposed, and r²SCAN+rVV10, optB88-vdW and RPBE are single points on those structures. optB88-vdW is close kin to rev-vdW-DF2, so their agreement shows little, and RPBE has no dispersion, so it binds large fragments too weakly. A star marks what is adsorbed. Each fragment is alone in its cell on a clean face, where a film that grows is crowded and rough. Energies are electronic, with no zero-point energy unless they say so. The slab is Al72Ru54, with its lowest 72 atoms held, in a cell of 1.61 nm² by 25 Å, with a dipole correction. Its k-mesh is 2×2 shifted for structures and 3×3 for energies, which are extrapolated from a Gaussian smearing of 0.2 eV. Each energy had a search for lower electronic states. rev-vdW-DF2's also tested for a magnet, and the other methods have spin only where it found one. Wavenumbers are with the slab held still, so by the reduced mass the stretch of a bond to one of its atoms is too low, by up to about half where that atom is much the lighter. Reactants and products are each at their lowest found, and apart, from runs that aren't among those timed here. For a metal complex that any cycle doses, a whole silane, H2, O2, O3 and N2O, that is only among the forms in which it lands from the gas. Atoms count as bonded within 1.22 times the sum of their covalent radii plus 0.1 Å, and hollows of different stacking aren't told apart.", "search": "The learned potential PET-MAD began 18 scans and 40 guesses with the bonds half made, and refined the lowest, which it also tried at 24 other places. Another learned potential climbed from 32 copies of the lowest tops. DFT tried 3 of the lowest paths, and a lower one may exist. Moves between sites and conformers are taken to be faster than the step. One calculator jumped between all these structures, which is the likely cause of any warning on its trajectory's energy.", "known_errors": ["Against 15 barriers of small molecules on Ru, Rh, Ir and NiAl, derived from measurements (three are those of functionals that match molecular beams, one of them RPBE), the mean absolute error was 0.41 eV (46% of the mean size) in rev-vdW-DF2, 0.50 (55%) in r²SCAN+rVV10, 0.35 (39%) in optB88-vdW and 0.16 (18%) in RPBE. On average rev-vdW-DF2 put the 7 from the gas 0.56 eV (77%) too low, the 5 splittings on the surface 0.29 eV (31%) too low and the 3 recombinations 0.28 eV (22%) too high. In rev-vdW-DF2, 29 differences between them of over 0.2 eV (0.87 on average) were 58% off, and 86% had the right sign. So rev-vdW-DF2 missed our pass mark (0.2 eV and 25%, with differences under 50% off and 85% right in sign). RPBE met it. Trends between faces are barely tested. No measured case had a halogen, a precursor or a large ligand, or was on Mo or a silicide.", "In all 26 whole reactions that were checked against tabulated enthalpies (of metal halides, carbonyls and RuO₄), all four methods put the way from the gaseous precursor to the film too far uphill, by a mean 1.6 to 1.9 eV a molecule (47% to 57% of the mean size). Their spread doesn't show this error, and how it's shared among the steps is unknown.", "A random 162 steps were searched again on PET-MAD alone, about three times as hard and from another seed. In rev-vdW-DF2 its top was over 0.1 eV lower (about 14% of a typical barrier) in 24, and that much higher in 11. Only 10 of the lower ones were converged saddles that lead to the products, and those were at most 0.5 eV lower.", "As a test of the program alone, VASP made r²SCAN+rVV10 single points on the same structures for 1099 steps of smaller fragments without spin. Its barriers differed from our DFT code's by a mean 0.004 eV (0.6% of their mean size), and by at most 0.03."], "outcome": "The top is a saddle that was converged on DFT's forces, with a negative curvature along its mode. DFT relaxations from its two sides gave the structures before and after it. Those could stop at 0.05 eV/Å, so either may be a shelf and no true minimum.", "top_above_the_reactants_eV": {"rev-vdW-DF2": 0.63, "r²SCAN+rVV10": 0.65, "optB88-vdW": 0.61, "RPBE": 0.68, "range": "0.07 eV, 11% of their mean size (0.04 eV without RPBE)"}, "reaction_energy_eV": {"rev-vdW-DF2": -2.2, "r²SCAN+rVV10": -2.33, "optB88-vdW": -2.23, "RPBE": -1.99, "range": "0.34 eV, 16% of their mean size (0.13 eV without RPBE)", "signs": "agree"}, "rates": {"about": "By transition-state theory, at kT/h over the highest in free energy of the top and the two sides, with no tunnelling, diffusion or count of equivalent paths. Where two fragments meet, a constant is per site, and is to be multiplied by both coverages. The adsorbate's atoms vibrate harmonically on a rigid slab, with imaginary modes and those under 50 cm⁻¹ raised to that, which understates the entropy of what is loosely bound.", "°C": [200, 300, 400], "forward": {"rev-vdW-DF2_zero_point_change_to_the_top_eV": -0.04, "rev-vdW-DF2_prefactor_over_the_top_at_300_°C_per_s": "1.2e+13", "log10_rate_constant_per_s": {"rev-vdW-DF2": [6.7, 7.8, 8.7], "r²SCAN+rVV10": [6.5, 7.7, 8.6], "optB88-vdW": [6.9, 8.0, 8.8], "RPBE": [6.2, 7.4, 8.3], "range": [0.7, 0.6, 0.5], "range_without_RPBE": [0.4, 0.3, 0.2]}}, "backward": {"rev-vdW-DF2_zero_point_change_to_the_top_eV": -0.04, "rev-vdW-DF2_prefactor_over_the_top_at_300_°C_per_s": "5.9e+13", "log10_rate_constant_per_s": {"rev-vdW-DF2": [-16.1, -10.8, -7.1], "r²SCAN+rVV10": [-17.6, -12.1, -8.2], "optB88-vdW": [-16.1, -10.9, -7.1], "RPBE": [-14.3, -9.4, -5.9], "range": [3.3, 2.7, 2.3], "range_without_RPBE": [1.5, 1.3, 1.1]}}}, "in_rev-vdW-DF2": {"apart": {"RuF5*": "Ru to 4 Al and 1 Ru; F to 1 Al (×4)", "AlCl3*": "Al to 4 Al and 1 Ru; Cl to 1 Al (×3)", "AlCl3F*": "Al to 4 Al and 1 Ru; Cl to 1 Al (×3); F to 1 Al", "RuF4*": "Ru to 4 Al and 1 Ru; F to 1 Al (×4)"}, "along_the_path": {"before": {"eV_against_the_top_on_the_structures_mesh": -0.57, "parting_Ru1–F5_Å": 2.11, "forming_F5–Al7_Å": 4.93, "bonded": "Ru to 4 Al and 1 Ru; F to 1 Al (×4); Al to 4 Al and 1 Ru; Cl to 1 Al (×3)"}, "top": {"eV_against_the_top_on_the_structures_mesh": 0.0, "parting_Ru1–F5_Å": 2.77, "forming_F5–Al7_Å": 4.08, "bonded": "Ru to 4 Al and 1 Ru; F to 1 Al (×4); Al to 4 Al and 1 Ru; Cl to 1 Al (×3)"}, "after": {"eV_against_the_top_on_the_structures_mesh": -2.69, "parting_Ru1–F5_Å": 4.91, "forming_F5–Al7_Å": 1.87, "bonded": "Ru to 4 Al and 1 Ru; F to 1 Al (×5); Al to 4 Al and 1 Ru; Cl to 1 Al (×3)"}}, "at_the_top": {"bonds_to_the_slab_Å": {"Ru1–Al(s)": [2.58, 2.7, 2.74, 2.89], "Ru1–Ru(s)": [3.12], "F3–Al(s)": [1.79], "F4–Al(s)": [1.78], "F5–Al(s)": [1.79], "F6–Al(s)": [1.77], "Al7–Ru(s)": [2.49], "Al7–Al(s)": [2.67, 2.77, 2.79, 3.0], "Cl8–Al(s)": [2.38], "Cl9–Al(s)": [2.53], "Cl10–Al(s)": [2.54]}, "own_bonds_Å": {"Ru1–F2": 1.92, "Ru1–F3": 2.11, "Ru1–F4": 2.14, "Ru1–F6": 2.15, "Al7–Cl8": 2.31, "Al7–Cl9": 2.2, "Al7–Cl10": 2.24}, "bader_charge_e": -3.76, "bader_charges_e": {"Ru1": 0.59, "F2": -0.59, "F3": -0.81, "F4": -0.82, "F5": -0.9, "F6": -0.82, "Al7": 2.13, "Cl8": -0.87, "Cl9": -0.82, "Cl10": -0.85}, "work_function_eV": {"clean": 3.39, "with_it": 5.06}, "d_band_centre_of_the_bonded_atoms_when_clean_eV": -1.23, "moment_of_the_cell_μB": 0.31, "largest_move_of_a_slab_atom_Å": 0.5, "wavenumbers_cm-1": "191i 60 61 62 80 83 102 115 123 126 142 146 156 162 170 172 185 196 229 275 337 341 353 391 437 454 460 462 464 566", "structure_Å": "Ru1 0.00 0.00 1.89; F2 -0.03 0.30 3.78; F3 -2.10 -0.22 1.93; F4 2.14 -0.01 1.95; F5 -0.55 2.71 1.70; F6 0.12 -2.14 1.88; Al7 -4.39 4.07 1.73; Cl8 -6.57 4.10 2.50; Cl9 -3.83 2.14 2.64; Cl10 -3.79 6.02 2.65; Ru(s) 0.04 -0.17 -1.22; Al(s) 0.00 1.93 0.18; Al(s) -2.05 -0.19 0.15; Al(s) 0.04 -2.28 0.12; Al(s) 2.14 -0.14 0.17; Ru(s) -4.20 4.07 -0.75; Al(s) -4.14 1.79 0.15; Al(s) -4.15 6.34 0.16; Al(s) -1.90 3.98 0.05; Al(s) -6.52 4.06 0.12"}}, "notes": ["Whatever has over nine atoms other than H is in a wider cell than the rest. Each energy is taken against its own cell's clean slab."], "run_times": ["a search for a fragment's poses with the learned potential PET-MAD (132 atoms): 1,647 s on 16 vCPUs (Intel Xeon).", "a search for a step's saddles with the learned potential PET-MAD (136 atoms): 1,871 s on 16 vCPUs (Intel Xeon).", "rev-vdW-DF2 search for a saddle and its ends in our DFT code, with the learned potential PET-MAD choosing the steps, 2 runs (136 atoms): 1,099 to 1,118 s each on 16 vCPUs (AMD EPYC).", "rev-vdW-DF2 relaxation of a slab in our DFT code (126 atoms): 84 s on 16 vCPUs (AMD EPYC).", "rev-vdW-DF2 single point on a slab in our DFT code, with a search for lower electronic states, 3 runs (126 to 136 atoms): 44 to 2,304 s each on 16 vCPUs (AMD EPYC, Intel Xeon).", "r²SCAN+rVV10 single point on a slab in our DFT code, with a search for lower electronic states (126 atoms): 270 s on 16 vCPUs (AMD EPYC).", "optB88-vdW single point on a slab in our DFT code, with a search for lower electronic states (126 atoms): 91 s on 16 vCPUs (AMD EPYC).", "RPBE single point on a slab in our DFT code, with a search for lower electronic states (126 atoms): 62 s on 16 vCPUs (AMD EPYC).", "searches for saddles and their ends with a learned potential, and not DFT (136 atoms): 32 s on one shared H100.", "r²SCAN+rVV10 single point on a slab in our DFT code, with a search for lower electronic states (136 atoms): 2,492 s on 32 vCPUs (Intel Xeon).", "optB88-vdW single point on a slab in our DFT code, with a search for lower electronic states (136 atoms): 881 s on 32 vCPUs (Intel Xeon).", "RPBE single point on a slab in our DFT code, with a search for lower electronic states (136 atoms): 919 s on 32 vCPUs (Intel Xeon).", "rev-vdW-DF2 force constants of an adsorbate by finite differences in our DFT code, 2 runs (136 atoms): 688 to 2,235 s each on 16 vCPUs (AMD EPYC, Intel Xeon)."]}